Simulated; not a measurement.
{"material": "amorphous SiO₂/largely crystalline HfO₂ with an oxide layer of 75% B and 25% Nb", "family": "dipole layers between amorphous silica and largely crystalline hafnia", "design": {"dopant": "Nb", "codopant": "B", "share": 75}, "added_cations_1e14_per_cm2": {"B": 5.44, "Nb": 1.81}, "method": "Learned potentials made this structure. NEP89 quenched the two films, and PET-MAD relaxed them, and then, with every mass set to 25 u, melted the middle of the stack at 5000 K, held it at 3200 K for 4.5 ps, cooled it to 1400 K in 9 ps and then to 100 K, and relaxed it. r²SCAN at 500 eV (PAW, Γ point, dipole correction) then relaxed it for up to 12 steps, towards 0.12 eV/Å. Atoms tagged 0 stayed where the potentials put them, and those tagged 2 moved as one body. The undoped stacks' and crystalline oxides' values were calculated beforehand in the DFT code, with the same PAW files. A threshold shift is the vacuum step of a blank, which is the same stack with a layer of HfO₂, less this stack's.", "check_against_measurements": "This method missed its check: for six elements, differences between mean shifts were 0.32 V off, where 0.25 was allowed and predicting no change gives 0.44. That supports a large change's direction, and not its size. The other quantities are unchecked. No measured shift was compared for B. No measured shift was compared for Nb.", "limits": "There is no silicon channel, gate metal or fixed charge, and the layer was put at the interface by hand. The potentials have no explicit long-range electrostatics. PET-MAD's energies favour large dipoles more than r²SCAN's do, so it probably exaggerates differences between layers. The slab's free faces can set its gap. The melt's height is fixed by an assumed volume for each oxide, which the added thickness mostly repeats.", "note": "This is one small glass. Its step scatters from glass to glass by 0.6 to 1.2 V, depending on the layer, so only the mean of many is a prediction. A state's shares are as the DFT code divides it among the atoms, and another division would give other shares.", "zero_of_the_shifts": "The blank only adds HfO₂ to HfO₂, which should shift nothing, yet its vacuum step lies 0.26 ± 0.05 V from that of the stack with no layer, for an unknown cause. So the zero of these shifts is unsure by about that much, and those from the blank were mostly more negative than the measured ones. This layer's mean shift is negative from the blank and positive from the stack with no layer, so the calculation doesn't show which way it moves a threshold.", "threshold_shift_of_all_cells_V": {"mean": -0.099, "standard_error": 0.079, "cells": 126, "mean_from_the_stack_with_no_layer": 0.168}, "r2SCAN": {"vacuum_step_hafnia_less_silica_eV": -1.277, "slab_gap_eV": 3.571, "highest_filled_state_shares": {"O": 0.95, "Si": 0.0, "Hf": 0.04, "B": 0.0, "Nb": 0.0}, "lowest_empty_state_shares": {"O": 0.34, "Si": 0.0, "Hf": 0.1, "B": 0.01, "Nb": 0.55}, "threshold_shift_V": -0.248, "largest_force_left_eV_per_angstrom": 0.065, "dopants": {"B": {"effective_coordination_number": 2.97, "oxygen_bond_angstrom": 1.363, "share_of_its_oxygens_on_Si": 0.31, "share_of_its_oxygens_on_Hf": 0.44}, "Nb": {"effective_coordination_number": 4.73, "oxygen_bond_angstrom": 1.924, "share_of_its_oxygens_on_Si": 0.09, "share_of_its_oxygens_on_Hf": 0.73}}, "Si_O_Si_bridges": 43, "oxygens_on_one_Si": 10, "O_O_bonds": 0}, "structure_from_the_learned_potentials": {"cell_angstrom": [10.5, 10.5, 29.0], "elements": "O Si Si O O O Si O O O O Si O Si Si O Si Si O O O Si Si O O O O O O O O O Si O O O Si Si O O O Si O O O O Si O Si O Si O O O O Si O O Si Si O O Si Si O O Si O Si O O O Hf O O Hf O O Hf O O O Hf Hf Hf O O Hf O O Hf O O Hf O O O Hf O O O O O O Hf Hf O O O O O O O O O O O Hf Hf O O O O O O Hf Hf O O Hf O O Hf Hf Hf O O O O Hf O Hf Hf Hf O B Nb O B B O B O O B O O O B O O Nb O O O O", "tags": "1101111001111010111110111011011110010100000000110000011001111100100100001221221122211221221112221111111221112112122212211121221222112222211112211111111111111111111111", "positions_angstrom": [[1.294, 2.19, 9.378], [1.685, 8.256, 9.526], [0.545, 3.571, 8.9], [5.332, 2.344, 18.761], [0.312, 4.622, 10.085], [7.466, 4.632, 12.872], [3.982, 1.721, 11.655], [4.433, 6.752, 5.313], [5.133, 9.379, 5.809], [8.368, 9.07, 10.336], [4.805, 5.445, 9.501], [6.652, 5.379, 11.68], [9.186, 8.308, 12.625], [8.955, 9.348, 6.949], [5.269, 9.654, 12.018], [5.259, 4.156, 5.369], [10.242, 6.071, 10.562], [7.855, 8.378, 11.726], [2.92, 7.136, 14.407], [4.834, 1.723, 10.212], [5.133, 5.419, 12.245], [8.358, 6.497, 8.203], [4.03, 8.302, 14.248], [4.114, 3.065, 12.536], [2.391, 1.348, 11.454], [4.256, 7.725, 7.75], [8.93, 6.393, 9.688], [9.834, 5.712, 12.084], [6.817, 6.023, 8.127], [4.748, 0.593, 12.537], [7.136, 6.932, 11.516], [6.795, 9.354, 12.478], [5.78, 0.537, 9.538], [9.848, 2.943, 7.926], [9.446, 10.3, 8.164], [4.266, 8.56, 12.649], [4.066, 5.213, 5.747], [1.278, 0.842, 10.346], [5.896, 3.523, 7.779], [5.955, 1.586, 5.854], [10.474, 4.151, 5.636], [6.244, 3.152, 6.233], [1.408, 8.662, 7.986], [2.59, 8.597, 5.746], [10.284, 9.016, 6.024], [8.441, 7.936, 7.523], [4.201, 4.531, 13.233], [10.13, 0.624, 10.542], [6.064, 0.06, 6.467], [7.864, 3.404, 6.047], [1.165, 8.214, 6.453], [2.559, 4.74, 5.299], [1.379, 4.453, 7.802], [7.414, 0.836, 9.659], [0.225, 9.434, 14.005], [1.242, 4.994, 6.251], [0.971, 6.608, 6.282], [2.755, 7.0, 9.52], [7.982, 4.584, 14.39], [8.849, 10.495, 9.698], [5.34, 9.699, 10.383], [6.885, 4.481, 10.295], [9.262, 3.897, 6.711], [3.867, 6.323, 8.54], [1.849, 9.793, 10.1], [5.434, 0.229, 7.967], [4.122, 8.143, 6.152], [0.564, 7.462, 10.411], [6.134, 4.733, 8.84], [9.126, 5.378, 7.353], [7.634, 10.082, 6.31], [3.843, 5.244, 7.346], [9.066, 10.313, 19.451], [5.534, 7.634, 21.884], [5.532, 10.357, 21.691], [2.521, 9.557, 19.79], [9.033, 7.633, 21.883], [7.285, 5.147, 23.645], [0.383, 4.597, 16.932], [4.728, 4.672, 14.79], [9.036, 10.356, 21.691], [0.282, 2.706, 23.695], [9.033, 3.854, 23.272], [5.52, 4.191, 19.628], [8.696, 7.134, 16.582], [3.782, 5.148, 23.646], [9.031, 2.382, 21.883], [2.812, 0.252, 16.43], [3.782, 7.956, 23.697], [7.283, 2.706, 23.701], [0.471, 7.691, 18.586], [5.347, 4.704, 17.648], [8.967, 8.15, 14.961], [9.034, 9.103, 23.274], [0.284, 7.955, 23.697], [0.284, 10.398, 23.648], [0.404, 9.221, 19.879], [9.042, 4.837, 19.572], [2.339, 1.928, 17.757], [2.661, 5.089, 13.197], [7.18, 6.473, 19.975], [0.278, 6.681, 16.801], [0.296, 1.288, 20.082], [0.282, 5.148, 23.646], [2.034, 3.853, 23.272], [5.466, 6.115, 16.061], [10.027, 2.984, 16.278], [2.418, 7.382, 19.145], [7.283, 10.396, 23.648], [9.219, 8.55, 17.994], [9.588, 5.041, 14.374], [9.035, 5.107, 21.688], [8.904, 5.318, 17.661], [2.034, 10.356, 21.691], [5.534, 5.108, 21.689], [5.534, 2.382, 21.885], [7.403, 1.003, 20.108], [5.534, 3.854, 23.272], [7.283, 6.518, 22.172], [3.503, 0.92, 20.059], [2.045, 9.643, 17.876], [10.396, 6.417, 19.961], [2.034, 2.382, 21.883], [7.763, 3.152, 15.039], [3.783, 2.706, 23.698], [3.783, 1.267, 22.174], [1.776, 2.576, 19.522], [7.284, 7.955, 23.699], [2.032, 5.107, 21.689], [2.033, 9.103, 23.273], [7.04, 9.236, 19.301], [4.416, 6.328, 19.843], [0.282, 6.518, 22.171], [5.534, 9.104, 23.274], [0.282, 1.267, 22.172], [2.033, 7.634, 21.881], [3.783, 10.397, 23.649], [6.748, 1.131, 16.351], [9.362, 0.571, 14.951], [3.824, 3.344, 17.29], [5.359, 7.686, 14.912], [7.282, 1.268, 22.174], [3.783, 6.518, 22.171], [5.56, 0.422, 19.446], [9.032, 0.961, 17.845], [9.611, 8.628, 13.876], [8.601, 1.74, 16.162], [4.338, 7.147, 17.678], [2.164, 6.22, 13.773], [3.641, 6.893, 18.827], [3.562, 9.6, 15.046], [0.154, 0.047, 14.783], [0.327, 3.907, 18.892], [4.499, 9.002, 19.628], [10.258, 5.712, 13.366], [4.96, 0.018, 17.475], [6.789, 7.293, 17.373], [1.2, 0.628, 15.378], [5.447, 0.987, 16.613], [4.403, 1.768, 16.07], [0.823, 6.442, 13.764], [6.023, 7.697, 19.069], [2.332, 4.485, 16.677], [3.385, 3.797, 19.347], [7.423, 3.79, 19.79], [7.373, 5.754, 15.382]]}, "structure_after_r2SCAN": {"cell_angstrom": [10.5, 10.5, 29.0], "elements": "O Si Si O O O Si O O O O Si O Si Si O Si Si O O O Si Si O O O O O O O O O Si O O O Si Si O O O Si O O O O Si O Si O Si O O O O Si O O Si Si O O Si Si O O Si O Si O O O Hf O O Hf O O Hf O O O Hf Hf Hf O O Hf O O Hf O O Hf O O O Hf O O O O O O Hf Hf O O O O O O O O O O O Hf Hf O O O O O O Hf Hf O O Hf O O Hf Hf Hf O O O O Hf O Hf Hf Hf O B Nb O B B O B O O B O O O B O O Nb O O O O", "tags": "1101111001111010111110111011011110010100000000110000011001111100100100001221221122211221221112221111111221112112122212211121221222112222211112211111111111111111111111", "positions_angstrom": [[1.268, 2.177, 9.384], [1.691, 8.254, 9.52], [0.545, 3.571, 8.9], [5.517, 2.094, 18.391], [0.319, 4.612, 10.092], [7.672, 4.452, 12.717], [3.955, 1.529, 11.636], [4.433, 6.752, 5.313], [5.133, 9.379, 5.809], [8.32, 9.011, 10.246], [4.81, 5.45, 9.508], [6.752, 5.266, 11.659], [9.258, 8.36, 12.45], [8.955, 9.348, 6.949], [5.252, 9.439, 11.898], [5.259, 4.156, 5.369], [10.259, 6.068, 10.552], [7.866, 8.314, 11.657], [3.168, 6.784, 14.376], [4.803, 1.583, 10.21], [5.27, 5.214, 12.314], [8.358, 6.497, 8.203], [4.192, 8.006, 14.049], [4.256, 2.813, 12.545], [2.339, 1.323, 11.465], [4.256, 7.725, 7.75], [8.941, 6.374, 9.686], [9.895, 5.736, 12.091], [6.817, 6.023, 8.127], [4.618, 0.308, 12.457], [7.185, 6.834, 11.523], [6.779, 9.253, 12.411], [5.79, 0.454, 9.53], [9.848, 2.943, 7.926], [9.446, 10.3, 8.164], [4.311, 8.242, 12.435], [4.066, 5.213, 5.747], [1.246, 0.821, 10.339], [5.896, 3.523, 7.779], [5.955, 1.586, 5.854], [10.474, 4.151, 5.636], [6.244, 3.152, 6.233], [1.408, 8.662, 7.986], [2.59, 8.597, 5.746], [10.284, 9.016, 6.024], [8.441, 7.936, 7.523], [4.316, 4.266, 13.215], [10.106, 0.578, 10.545], [6.064, 0.06, 6.467], [7.864, 3.404, 6.047], [1.165, 8.214, 6.453], [2.559, 4.74, 5.299], [1.379, 4.453, 7.802], [7.404, 0.803, 9.673], [0.482, 9.121, 13.859], [1.242, 4.994, 6.251], [0.971, 6.608, 6.282], [2.76, 7.0, 9.519], [8.139, 4.35, 14.244], [8.833, 10.457, 9.689], [5.371, 9.557, 10.278], [6.913, 4.418, 10.248], [9.262, 3.897, 6.711], [3.867, 6.323, 8.54], [1.852, 9.79, 10.092], [5.434, 0.229, 7.967], [4.122, 8.143, 6.152], [0.57, 7.456, 10.389], [6.134, 4.733, 8.84], [9.126, 5.378, 7.353], [7.634, 10.082, 6.31], [3.843, 5.244, 7.346], [9.233, 10.03, 19.126], [5.698, 7.354, 21.549], [5.697, 10.078, 21.356], [2.642, 9.344, 19.436], [9.197, 7.354, 21.548], [7.449, 4.868, 23.31], [0.512, 4.313, 16.573], [4.795, 4.32, 14.792], [9.2, 10.077, 21.356], [0.447, 2.427, 23.36], [9.198, 3.575, 22.937], [5.682, 3.922, 19.318], [8.828, 6.863, 16.353], [3.947, 4.868, 23.311], [9.196, 2.103, 21.548], [2.972, 0.062, 16.102], [3.947, 7.676, 23.363], [7.447, 2.426, 23.366], [0.6, 7.391, 18.324], [5.535, 4.496, 17.387], [9.16, 7.854, 14.729], [9.199, 8.824, 22.939], [0.448, 7.676, 23.362], [0.448, 10.119, 23.313], [0.556, 8.941, 19.582], [9.244, 4.478, 19.259], [2.572, 1.723, 17.389], [2.777, 4.806, 13.125], [7.288, 6.213, 19.665], [0.404, 6.404, 16.559], [0.508, 1.014, 19.734], [0.446, 4.869, 23.311], [2.198, 3.574, 22.937], [5.592, 5.948, 15.858], [10.183, 2.642, 16.011], [2.552, 7.186, 18.819], [7.447, 10.117, 23.313], [9.343, 8.269, 17.751], [9.762, 4.813, 14.303], [9.199, 4.828, 21.353], [9.038, 5.029, 17.382], [2.198, 10.077, 21.356], [5.698, 4.828, 21.354], [5.698, 2.103, 21.55], [7.569, 0.742, 19.765], [5.698, 3.575, 22.938], [7.447, 6.239, 21.837], [3.666, 0.695, 19.719], [2.166, 9.489, 17.54], [10.556, 6.093, 19.661], [2.198, 2.103, 21.548], [7.9, 2.904, 14.833], [3.948, 2.427, 23.363], [3.947, 0.988, 21.839], [2.003, 2.319, 19.166], [7.448, 7.676, 23.364], [2.197, 4.828, 21.354], [2.198, 8.824, 22.938], [7.194, 8.976, 19.034], [4.516, 6.094, 19.562], [0.447, 6.238, 21.836], [5.698, 8.825, 22.939], [0.446, 0.988, 21.838], [2.197, 7.355, 21.546], [3.948, 10.118, 23.314], [6.935, 0.744, 15.914], [9.596, 0.368, 14.508], [4.049, 3.142, 16.868], [5.587, 7.463, 14.626], [7.447, 0.989, 21.839], [3.947, 6.239, 21.836], [5.714, 0.19, 19.1], [9.181, 0.614, 17.479], [9.782, 8.446, 13.695], [8.774, 1.41, 15.81], [4.446, 6.897, 17.384], [2.335, 5.938, 13.729], [3.766, 6.658, 18.543], [3.718, 9.306, 14.818], [0.401, -0.151, 14.437], [0.51, 3.614, 18.541], [4.628, 8.766, 19.307], [10.401, 5.572, 13.324], [5.154, -0.248, 17.148], [6.914, 7.094, 17.1], [1.445, 0.509, 14.951], [5.64, 0.678, 16.238], [4.616, 1.496, 15.713], [1.014, 6.223, 13.718], [6.155, 7.468, 18.811], [2.448, 4.216, 16.352], [3.572, 3.562, 18.99], [7.586, 3.516, 19.503], [7.486, 5.514, 15.18]]}, "run_times": ["melt and quench of 2 cells with the learned potential PET-MAD, 64 runs (166 atoms): 2,622 to 7,358 s each on 4 vCPUs (AMD EPYC, Intel Xeon).", "r²SCAN relaxation, 128 runs (166 atoms): 108 to 1,376 s each on 16 vCPUs (AMD EPYC, Intel Xeon).", "HSE06 single point, 4 runs (166 atoms): 600 to 848 s each on 16 vCPUs (AMD EPYC, Intel Xeon)."]}